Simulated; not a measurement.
{"formula": "Pt3AuAs8", "space_group": "R-3", "property": "optical response and colour of a metal", "method": {"name": "r²SCAN", "program": "dft", "known_error": "In our tests on 21 metals, its reflectance near 633 nm missed the measured one by 4 percentage points in the median, but by 19 to 28 in copper, TiN and AuAl₂, and in an earlier test by 38 in VN."}, "notes": ["The spectrum is that of independent particles, without local fields or spin–orbit coupling. The free electrons' damping isn't calculated, but taken as 0.1 eV. The transitions between bands are smeared by 0.1 eV, and their lifetimes, which would smooth peaks and dips, are left out.", "A reflectance is a flat surface's at normal incidence, and the colour is that of its mirror reflection in daylight. They and ε are means over polarisations. The film is free-standing and has that mean ε, and the sunlight is AM1.5G. The sphere is far smaller than the wavelength, and a value for a range is a mean over photon energy.", "The lowest plasmon is taken as the first energy at which ε₁ rises through zero with an ε₂ under 2, or under 5 if that zero is sharp. The strongest peak of energy loss can lie far higher. Over 8 eV ε₁ often grazes zero, so the plasmon can be many eV wide, and another zero could have counted. Its energy hasn't been tested against measurement."], "values": {"unscreened_plasma_energy_of_free_electrons_eV": 3.01, "least_unscreened_plasma_energy_over_polarisations_eV": 2.84, "polarisation_of_plasmon_and_onset": "along c", "lowest_plasmon_eV": 20.09, "interband_onset_eV": null, "reflectance_percent": {"450 nm": 53, "550 nm": 53, "633 nm": 52, "650 nm": 52}, "permittivity_at_633_nm": {"ε1": 18, "ε2": 24}, "interband_ε2": {"0.5 eV": 10, "0.75 eV": 4.9, "1 eV": 8.4, "1.25 eV": 11, "1.5 eV": 18, "2 eV": 24, "3 eV": 25, "5 eV": 11}, "colour_CIELAB": {"L*": 78, "a*": 0, "b*": 0, "C*": 0}, "sunlight_absorbed_by_an_opaque_piece_percent": 50, "daylight_through_a_10_nm_film_percent": 16, "width_of_hyperbolic_range_eV": 0.0, "absorption_of_a_small_sphere_in_water_um2_per_um3": {"400 to 700 nm": 7.9, "700 to 1350 nm": 2.3}, "mean_interband_ε2_from_800_to_2500_nm": 9.6}, "structure": {"cell": {"a": 8.565, "c": 10.566}, "sites": [["Pt", "9d", 0.5, 0, 0.5], ["Au", "3b", 0, 0, 0.5], ["As", "6c", 0, 0, 0.1154], ["As", "18f", 0.0112, 0.2611, 0.3694]], "relaxed_in": "r²SCAN", "starting_structure": "a guess, made by putting other elements into a structure that a learned potential had relaxed, and scaling its cell"}, "ground_state": {"method": "r²SCAN", "program": "dft", "energy_above_hull_meV_per_atom": 32, "magnetic_order": "none"}, "notes_on_the_results": {"notes": ["The free electrons' plasma energy is 3.01 eV (2.8 across c and 3.3 along c). The plasmon is given for light polarised along c, where the crystal conducts best. That polarisation's ε₁ first rises through zero at 0.67 eV, but with an ε₂ of 9.3 that is too damped to count as a plasmon. The lowest zero that is sharp, or has little loss, is the plasmon at 20.09 eV.", "Up to 8 eV, the mean ε₂ of the transitions between bands has a local peak of 25 at 2.2 eV. For light polarised along c, the ε₂ of the transitions between bands is already over 1 at 0.3 eV, the lowest energy that is looked at, so no onset is given. A clear window, in which it stays under 1 just above the plasmon, is looked for only where the plasmon lies under 5 eV.", "Between 0.5 and 5 eV, a small sphere of it in water absorbs with its most prominent peak at 0.62 eV, where its cross-section for each volume is 6.5 μm² per μm³ and ε is −0.08 + 8.4i for the polarisation that absorbs most. By 5 eV that cross-section has risen further, to 50. The sphere's plasmon needs ε₁ near −3.5 and a small ε₂.", "From 3.19 eV to 3.38 eV, ε₁ is negative for one polarisation and positive for another. But to count as hyperbolic it has to be larger in size than ε₂ in both, and no such range is 0.05 eV wide. Within that stretch it comes nearest at 3.30 eV, where ε is 1.9 + 25i across c and −1.8 + 23i along c."]}, "run_times": {"this_property": ["r²SCAN single point with independent-particle optics (12 atoms, 250 k-points, 181 bands, k·p interpolation between the k-points): 2.3 min on 4 vCPUs (Intel Xeon)."]}}